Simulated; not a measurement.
{"material": "amorphous Si₅₀B₂₅Na₂₅ oxide", "nominal_atomic_percent": {"B": 10.0, "Na": 10.0, "O": 60.0, "Si": 20.0}, "how_its_cells_were_made": "The learned potential PET-MAD-S 1.6 cooled 6 melts of about 100 atoms (starting temperature 3900 to 4400 K) at 110 to 120 K/ps, with its pressure corrected to DFT's, to 45% of their starting temperature, and then to 300 K in a few ps. VASP, in r²SCAN+rVV10 without spin, then relaxed each glass's atoms and volume at 0 K. Springs kept the hot anions from pairing. So fast a quench leaves more disorder than a real glass has, and the composition may really crystallise or unmix.", "cell": "Number 5 of 6. One cell's values scatter about the glass's.", "atoms_in_the_cell": {"B": 10, "Na": 10, "O": 60, "Si": 20}, "structure": {"method": "A learned potential's quench, last relaxed in r²SCAN+rVV10 by our DFT code.", "cubic_cell_side_angstrom": 10.954, "positions_angstrom": {"B": [[5.64, 3.61, 0.44], [2.5, 5.59, 1.85], [3.87, 3.78, 7.91], [3.42, 3.35, 1.18], [8.67, 7.08, 2.98], [3.55, 8.42, 5.87], [8.83, 4.09, 4.78], [4.46, 10.13, 4.31], [1.26, 9.79, 6.25], [9.69, 9.78, 5.57]], "Na": [[8.36, 1.83, 9.78], [6.76, 4.41, 7.55], [4.3, 10.45, 7.8], [1.15, 7.3, 4.53], [1.63, 10.84, 0.53], [7.19, 9.39, 3.63], [9.72, 4.49, 10.24], [6.77, 1.73, 1.82], [7.09, 9.91, 10.35], [1.4, 7.14, 10.35]], "O": [[0.95, 9.25, 9.92], [4.89, 9.31, 3.27], [8.94, 3.01, 0.77], [5.34, 6.2, 3.01], [4.24, 0.52, 4.03], [8.71, 3.41, 8.19], [10.88, 5.81, 0.52], [9.0, 9.08, 6.49], [3.13, 6.46, 0.96], [1.45, 10.75, 7.22], [3.63, 7.43, 4.79], [6.38, 0.64, 8.92], [7.8, 4.82, 5.35], [3.31, 3.3, 6.66], [4.35, 9.65, 5.57], [1.98, 1.21, 2.81], [1.52, 6.17, 2.64], [6.41, 4.15, 1.45], [9.78, 3.59, 5.62], [8.79, 1.49, 2.88], [10.17, 10.84, 8.75], [3.72, 10.86, 1.54], [3.93, 1.26, 9.6], [0.0, 1.24, 4.36], [10.01, 6.55, 3.13], [10.82, 1.97, 7.31], [8.1, 7.33, 4.34], [10.41, 10.49, 2.35], [0.26, 8.19, 1.54], [7.85, 6.23, 2.18], [4.25, 5.24, 7.77], [5.9, 6.48, 5.58], [2.73, 4.3, 1.98], [1.35, 1.34, 9.39], [8.98, 10.49, 4.62], [2.14, 8.85, 5.89], [0.07, 3.0, 2.49], [2.45, 2.53, 0.43], [10.74, 6.99, 6.76], [1.85, 3.17, 4.54], [4.58, 8.65, 0.65], [3.93, 4.84, 4.65], [3.94, 7.9, 7.17], [6.18, 2.59, 10.62], [4.36, 3.98, 0.25], [8.79, 3.92, 3.44], [8.1, 6.77, 7.0], [6.4, 10.46, 1.46], [9.46, 9.62, 0.04], [4.01, 7.16, 9.6], [1.67, 5.37, 5.87], [5.14, 3.05, 8.22], [0.03, 4.58, 7.81], [8.71, 8.44, 2.33], [0.08, 9.75, 5.51], [1.92, 6.46, 8.23], [4.24, 2.45, 2.11], [5.83, 6.43, 0.46], [2.84, 3.59, 8.93], [9.59, 8.2, 8.84]], "Si": [[0.85, 5.81, 7.19], [9.92, 9.15, 1.56], [3.57, 6.65, 8.13], [0.48, 0.75, 8.15], [4.69, 6.26, 4.5], [3.57, 1.1, 2.64], [4.98, 9.82, 1.68], [9.4, 2.95, 2.27], [10.38, 9.44, 9.62], [9.82, 0.45, 3.55], [4.39, 7.11, 0.21], [7.5, 6.4, 5.5], [2.64, 2.27, 9.81], [5.44, 1.86, 9.29], [0.1, 6.55, 1.88], [2.72, 4.15, 5.45], [6.39, 5.74, 1.84], [1.0, 2.25, 3.56], [9.98, 3.37, 7.25], [9.38, 7.73, 7.3]]}}, "density": {"method": "The volume that VASP's r²SCAN+rVV10 gave after the learned potential's quench.", "known_error": "It was 4% from the measured density (root mean square) in 45 oxide glasses and dense films.", "g_per_cm3": 2.35}, "thermal_conductivity": {"method": "Calculated by the harmonic theory of Allen and Feldman, in r²SCAN+rVV10 without spin, by our plane-wave PAW DFT code. That relaxed the cell's atoms again at its volume, to 0.003 eV/Å, and found its force constants by perturbation theory, at 500 eV and Γ. They were interpolated to 4×4×4 wavevectors, with the long-ranged forces of the Born charges. A mode's diffusivity sums its couplings to the others by the heat flux, and we gave that sum's delta function a Gaussian's standard deviation of 1.5 meV, which is four spacings of the lower half of the modes. The modes have Bose–Einstein statistics, and the structure is frozen at every temperature. Anharmonicity, the long free paths of sound waves, any electrons' heat and a film's interfaces are left out.", "known_error": "It usually reads low, and it failed its check on films. For about 55 bulk oxide glasses at room temperature, it gave a median 0.8 of the measured value, and 0.65 to 1.1 for eight in ten. About a quarter of those were measured as diffusivities, which we multiplied by our own heat capacities. For 19 oxide and nitride films the median was 0.8 too, but that range was 0.5 to 1.6, and it predicted the changes between one laboratory's films no better than assuming none. In–Zn and In–Ga–Zn oxides read 0.45 to 0.75, and no oxide of Hf or Zr could be checked. Other temperatures are nearly unchecked, and the cold values can be much lower still, as Si₃N₄'s was at 100 K.", "at_300_k_w_per_m_k": 0.809, "along_x_y_and_z_at_300_k_w_per_m_k": [0.725, 0.859, 0.842], "by_temperature_w_per_m_k": {"100 K": 0.423, "150 K": 0.574, "200 K": 0.677, "250 K": 0.752, "300 K": 0.809, "400 K": 0.887, "500 K": 0.937, "600 K": 0.97}}, "dielectric_response": {"method": "Perturbation theory in r²SCAN+rVV10 by our DFT code, on a shifted 2×2×2 mesh, with the ions' part from the harmonic modes at Γ. One soft mode can dominate that part in a cell.", "known_error": "These weren't themselves checked against measurements. In 356 oxide cells both constants were a median 2% above those of a method in VASP, whose static constant erred by about 25% against measured oxides. That one was 1.6 to 1.8 times too high for five of nine films with much La or Zr, and only 0.4 to 0.6 of the four highest measured constants, those of Nb₂O₅, SrTa₂O₆, LaLuO₃ and a bismuth borate.", "electronic_dielectric_constant": 2.25, "static_dielectric_constant": 5.41, "mean_born_charges_e": {"B": 2.29, "Na": 1.09, "O": -1.6, "Si": 3.11}}, "run_times": ["r²SCAN+rVV10 relaxation, perturbation theory with a field and Allen–Feldman sums in our DFT code (100 atoms): 333 s on 16 vCPUs (AMD EPYC)."]}